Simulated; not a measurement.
{"formula": "FeIn2O4", "space_group": "I4_1/amd", "property": "magnetocrystalline anisotropy and orbital moments", "method": {"name": "r²SCAN with spin–orbit coupling, by second variation with a local stand-in for r²SCAN's exchange–correlation kernel in the spins' response", "program": "dft", "known_error": "On insulators with first-row d³ or high-spin d⁵ ions in our tests, it missed the measured anisotropy by up to 0.35 meV per magnetic atom."}, "notes": ["These values belong to the calculated collinear order, which may well not be the real one, and another order would have others.", "The finest k-mesh has 1,728 points, with 107 empty bands and a smearing of 0.1 eV.", "The remaining notes are on the crystal's structure and ground state.", "In our tests on oxides, the gap in r²SCAN with a U missed measured ones by 0.5 eV on average, and was about as often too wide as too narrow.", "r²SCAN+U can choose the wrong magnetic order, or give one to a crystal that really has none."], "caution": "Some of these results are doubtful; see the notes after them.", "structure": {"origin_choice": 2, "cell": {"a": 6.308, "c": 9.142}, "sites": [["Fe", "4a", 0, 0.75, 0.125], ["In", "8d", 0, 0, 0.5], ["O", "16h", 0, 0.0119, 0.261]], "relaxed_in": "r²SCAN+U (U = 2.5 eV on Fe)", "starting_structure": "a calculated one from the Open Quantum Materials Database"}, "values": {"anisotropy_constant_MJ_per_m3": null}, "ground_state": {"method": "r²SCAN+U", "program": "dft", "energy_above_hull_meV_per_atom": 36, "magnetic_order": "antiferromagnetic"}, "notes_on_the_results": {"notes": ["None of the figures below is given as a value, since r²SCAN loses the gap that the crystal has in its ground state.", "Spin–orbit coupling is added to the collinear state by second variation. In r²SCAN the spin moments within atomic spheres are Fe ±3.40, O ±0.05 μB. This calculation leaves out the U, so its moments and gap differ from the ground state's.", "The easy axis comes out as c. Spins at right angles to it, along a, cost 1.02 meV per magnetic atom more, so K = 1.80 MJ/m³, to within about 0.01 from the k-points and their smearing.", "Orbital moments within atomic spheres, in second variation, with the spins along c and then along a, and positive where parallel to the atom's spin: Fe 0.068 and 0.029 μB.", "In the calculated order, spins are opposed in all of the Fe–Fe pairs at 3.89 Å. The real crystal's pattern can be another.", "The remaining notes are on the crystal's structure and ground state.", "The lowest calculated mixture of competing phases rests on the fitted energy of Fe, with which that metal's compounds are usually off by 0.1 eV for each of its atoms, and seldom by over 0.3. Alloys and other metal-rich compounds of Fe are left out in r²SCAN+U, and one of them might lower the mixture."]}, "run_times": {"this_property": ["r²SCAN single point with force-theorem magnetic anisotropy (14 atoms, 75 k-points, spin-polarised): 60 s on 4 vCPUs (AMD EPYC).", "r²SCAN single point with force-theorem magnetic anisotropy, 2 runs (14 atoms, 6×6×6 k-mesh, spin-polarised): 50 s and 2.0 min (12×12×12 k-mesh for the non-self-consistent bands) on 16 vCPUs.", "pymatgen, Ewald sums of magnetic dipoles: 1 s on 4 vCPUs (AMD EPYC).", "Together these used 50 vCPU-minutes."]}}